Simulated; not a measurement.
{"formula": "HfCo2RuB", "space_group": "P4/mmm", "property": "plasma frequency and Fermi velocity", "method": {"name": "r²SCAN", "program": "The DFT code and BoltzTraP2 26.3.1", "known_error": "In our tests on 28 metals, its plasma frequencies missed the measured ones by 13% in the median and were mostly too high, most of all in the magnets Fe and FeSn, at 1.7 and 2.6 times the measured."}, "notes": ["BoltzTraP2 interpolated the bands from 168 irreducible k-points. The sums over the Fermi surface are at 300 K, without spin–orbit coupling. The plasma frequency is Drude's, unscreened. All electrons are taken to have one mean free path λ, which isn't calculated. Correlations that make electrons heavier are left out.", "These are the figures of the magnetic order that is given, and can change much with that order.", "The remaining notes are on the crystal's structure and ground state.", "r²SCAN puts the magnetic metals Cr, Fe and Co too low in energy beside many of their compounds, so one that has been made can seem unstable, most of all where that element is among its competing phases.", "r²SCAN can give a metal moments that are too large, or that the real one lacks, and can choose the wrong order."], "caution": "The crystal's structure or ground state is in some doubt; see the notes after the results.", "structure": {"cell": {"a": 3.884, "c": 4.051}, "sites": [["Hf", "1a", 0, 0, 0], ["Co", "2e", 0, 0.5, 0.5], ["Ru", "1c", 0.5, 0.5, 0], ["B", "1d", 0.5, 0.5, 0.5]], "relaxed_in": "r²SCAN", "starting_structure": "a calculated one from the Alexandria database"}, "values": {"plasma_frequency_eV": 2.63, "rms_fermi_velocity_1e5_m_per_s": 2.92, "resistivity_times_mean_free_path_1e-16_ohm_m2": 22.1, "lowest_plasma_frequency_eV": 2.11, "highest_plasma_frequency_eV": 2.85, "resistivity_times_mean_free_path_along_best_axis_1e-16_ohm_m2": 19.3, "resistivity_times_mean_free_path_along_worst_axis_1e-16_ohm_m2": 30.9}, "ground_state": {"method": "r²SCAN", "program": "dft", "energy_above_hull_meV_per_atom": 117, "magnetic_order": "antiferromagnetic", "kind_of_order_is_decided_in_this_method": false}, "notes_on_the_results": {"notes": ["The plasma frequency is 2.85 eV in the ab plane and 2.11 along c, with a root mean square of 2.63. On their own k-mesh, these sums have 0.38 states per eV and atom at the Fermi level.", "The resistivity times λ is 19.3 × 10⁻¹⁶ Ω m² in the ab plane and 30.9 along c, with a harmonic mean of 22.1.", "The remaining notes are on the crystal's structure and ground state.", "The magnetic order is undecided, since the lowest states are too close to rank with confidence."]}, "run_times": {"this_property": ["r²SCAN single point with band energies, 3 runs (10 atoms, 726 k-points, spin-polarised): from 17 s (bands at 72 k-points) to 38 s (bands at 320 k-points) on 16 vCPUs (AMD EPYC), summing to 81 s.", "BoltzTraP2, band interpolation and Boltzmann transport, 2 runs (10 atoms, 8 bands): 4 s (72 irreducible k-points) and 5 s (168 irreducible k-points) on 4 vCPUs (AMD EPYC).", "Together these used 22 vCPU-minutes."]}}